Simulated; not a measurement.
{"formula": "AgGe2BO6", "space_group": "C2/c", "property": "spin–orbit splittings at the band edges", "method": {"name": "r²SCAN with spin–orbit coupling", "program": "dft", "known_error": "In our tests on 11 semiconductors with no atom heavier than tellurium, r²SCAN's split-off energies were typically 5% under the measured ones (in Carrier and Wei, arXiv:cond-mat/0403409), while its gaps are usually too narrow, and its spin splittings have had only one test against measurement (Sakano et al., arXiv:1205.3005)."}, "notes": ["The bands, and so the gap, were made self-consistent with spin–orbit coupling, with no atom moved.", "The crystal has an inversion, which with time reversal keeps every level twofold, so no band's spins are split.", "Coordinates of k are in the reciprocal axes of the conventional cell.", "The remaining notes are on the crystal's structure and ground state.", "r²SCAN puts Cu's and Ag's filled d levels too high, so such a compound's gap is typically 0.8 to 1.5 eV too narrow, and can close."], "values": {"r²SCAN_gap_without_the_coupling_eV": 2.24, "r²SCAN_gap_with_the_coupling_eV": 2.2, "valence_top_at": "near k = (0, 0.5, 0.21)", "conduction_bottom_at": "Γ", "valence_spin_splitting_meV": 0, "valence_spin_splitting_coefficient_α_eV_Å": 0, "conduction_spin_splitting_meV": 0, "conduction_spin_splitting_coefficient_α_eV_Å": 0}, "structure": {"cell": {"a": 10.079, "b": 10.261, "c": 5.72, "beta": 121.53}, "sites": [["Ag", "4e", 0, 0.1352, 0.25], ["Ge", "8f", 0.1961, 0.4148, 0.0694], ["B", "4e", 0, 0.8028, 0.25], ["O", "8f", 0.0916, 0.2707, 0.0045], ["O", "8f", 0.1039, 0.111, 0.7063], ["O", "8f", 0.1477, 0.4788, 0.7518]], "relaxed_in": "r²SCAN", "starting_structure": "a calculated one from the Alexandria database"}, "ground_state": {"method": "r²SCAN", "program": "dft", "energy_above_hull_meV_per_atom": 60, "magnetic_order": "none"}, "notes_on_the_results": {"notes": ["Without the coupling, neither edge is a threefold level that lies clear of the other bands, so no split-off energy is given."]}, "run_times": {"this_property": ["r²SCAN+SOC single point with band energies (20 atoms, 36 k-points, with a search for the band edges over many further k-points): 18 s on 16 vCPUs (AMD EPYC)."]}}